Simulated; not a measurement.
{"formula": "Sr2Mn2CmO7", "space_group": "I4mm", "property": "relaxed structure and formation energy", "method": {"name": "r²SCAN+U (U = 1.7 eV on Mn)", "program": "dft", "known_error": "On oxides and halides with a U in our tests, it missed measured formation enthalpies by 0.03 eV per atom and volumes by 1% on average."}, "notes": ["DFT took every step of the relaxation. No distortion of lower symmetry was looked for, except any that an order of spins or orbitals brings, so the crystal may be unstable against one.", "The values with spin–orbit coupling rest on a further run, with no atom moved and the spins started along c. All the others leave it out. With Pa to Cm we haven't tested the coupling's effect on the formation energy against measurement, and it can differ much between functionals and between programs.", "The hull is built from a list of measured and predicted phases of these elements, in the same method. Most of those were relaxed by a learned potential and then loosely by DFT, which in a few left the potential's cell as it was.", "The energies of the metals with a U, and of O₂, F₂ and Cl₂, each have a shift that is fitted to measured formation enthalpies.", "The density takes Cm's mass number as 247.", "The states at the Fermi level are averaged over about 0.1 eV.", "A label such as Sr1 counts that element's sites, in the structure's order.", "Nearly all the compounds of Cm from which the hull is built are copies of like elements' compounds, so a missing competing phase is likelier than usual.", "Curium has no stable isotope, so this crystal is radioactive.", "r²SCAN+U can choose the wrong magnetic order, or give one to a crystal that really has none."], "caution": "Some of these results are doubtful; see the notes after them.", "values": {"formation_energy_eV_per_atom": -2.798, "energy_above_hull_meV_per_atom": 6, "band_gap_eV": 0.0, "states_at_fermi_level_per_eV_per_atom": 0.08, "unenhanced_sommerfeld_coefficient_mJ_per_K2_per_mol_of_atoms": 0.19, "density_g_per_cm3": 7.24, "volume_Å3_per_atom": 12.3, "magnetic_order": "ferrimagnetic", "kind_of_order_is_decided_in_this_method": false, "net_moment_μB_per_formula_unit": 0.0, "formation_energy_with_spin_orbit_eV_per_atom": -2.792, "band_gap_with_spin_orbit_eV": 0.0, "states_at_fermi_level_with_spin_orbit_per_eV_per_atom": 0.08, "dimensions_of_bonding": 3, "is_polar": true, "nearest_neighbours_Å": {"Mn–O": 1.89, "Cm–O": 2.3, "Sr–O": 2.42}, "neighbours": {"Sr1": "12 O (4 at 2.66, 4 at 2.73 and 4 at 2.89 Å) [SrO₁₂ cuboctahedron]", "Sr2": "9 O (1 at 2.42, 4 at 2.56 and 4 at 2.76 Å)", "Mn1": "6 O (1 at 1.89, 4 at 1.93 and 1 at 1.96 Å) [MnO₆ octahedron, angles 86 to 94°]", "Mn2": "6 O (4 at 1.93, 1 at 1.98 and 1 at 2.05 Å) [MnO₆ octahedron]", "Cm": "9 O (1 at 2.30, 4 at 2.48 and 4 at 2.74 Å)", "O1": "1 Mn at 1.96 Å, 1 Sr at 2.42 Å and 4 Cm at 2.74 Å", "O2 and O4": "2 Mn at 1.89 to 1.98 Å (178 to 180° apart) and 4 Sr at 2.56 to 2.73 Å", "O3": "1 Mn at 2.05 Å, 1 Cm at 2.30 Å and 4 Sr at 2.76 Å", "O5": "2 Mn at 1.93 Å (172° apart), 2 Cm at 2.48 Å and 2 Sr at 2.89 Å"}, "shortest_distances_of_other_pairs_Å": {"Sr–Mn": 3.19, "Mn–Cm": 3.21, "Sr–Sr": 3.52, "Sr–Cm": 3.7, "Mn–Mn": 3.86, "Cm–Cm": 3.86}, "lowest_mixture_of_other_formulas": [{"formula": "SrMn3Cm2O9", "space_group": "Pnma", "share_of_atoms": 0.417, "formation_energy_eV_per_atom": -2.782, "structure_is_by_analogy": true}, {"formula": "Sr3Mn2CmO8", "space_group": "Amm2", "share_of_atoms": 0.389, "formation_energy_eV_per_atom": -2.861, "structure_is_by_analogy": true}, {"formula": "Sr2MnO4", "space_group": "I4/mmm", "share_of_atoms": 0.194, "formation_energy_eV_per_atom": -2.74, "structure_is_from": "the Materials Project"}], "energy_above_that_mixture_meV_per_atom": 6}, "structure": {"cell": {"a": 3.86, "c": 19.82}, "sites": [["Sr", "2a", 0, 0, 0], ["Sr", "2a", 0, 0, 0.1775], ["Mn", "2a", 0, 0, 0.3985], ["Mn", "2a", 0, 0, 0.5939], ["Cm", "2a", 0, 0, 0.8132], ["O", "2a", 0, 0, 0.2994], ["O", "2a", 0, 0, 0.4939], ["O", "2a", 0, 0, 0.6973], ["O", "4b", 0, 0.5, 0.0927], ["O", "4b", 0, 0.5, 0.3916]], "relaxed_in": "r²SCAN+U (U = 1.7 eV on Mn)", "before_relaxation": {"source": "a guess, made by putting other elements into another crystal's structure, with its cell estimated from like compounds, by learned potentials and a fit to DFT's volumes", "space_group": "I4mm", "cell": {"a": 3.852, "c": 19.914}, "sites": [["Sr", "2a", 0, 0, 0], ["Sr", "2a", 0, 0, 0.1773], ["Mn", "2a", 0, 0, 0.3982], ["Mn", "2a", 0, 0, 0.5937], ["Cm", "2a", 0, 0, 0.8125], ["O", "2a", 0, 0, 0.2985], ["O", "2a", 0, 0, 0.4933], ["O", "2a", 0, 0, 0.6974], ["O", "4b", 0, 0.5, 0.0924], ["O", "4b", 0, 0.5, 0.3906]]}}, "notes_on_the_results": {"notes": ["Another order lies about as low in the rougher runs, and the net moment is small, so the kind of order isn't decided.", "Through its 12 O, Sr1 shares faces with 5 Sr, 8 Mn and 1 Cm, and corners with 8 Sr and 4 Cm. Through its 9 O, Sr2 shares faces with 5 Sr and 4 Mn, edges with 4 Cm, and corners with 8 Sr and 1 Mn. Through its 6 O, Mn1 shares faces with 4 Sr and 4 Cm, and corners with 1 Sr and 5 Mn (Mn–O–Mn 172 to 180°). Through its 6 O, Mn2 shares faces with 8 Sr, and corners with 5 Mn (Mn–O–Mn 178 to 180°) and 1 Cm. Through its 9 O, Cm shares faces with 1 Sr, 4 Mn and 4 Cm, edges with 4 Sr, and corners with 4 Sr, 1 Mn and 4 Cm.", "The formation energy is relative to fcc Sr (ferromagnetic in r²SCAN, unlike the real metal; the moments lower that metal by about 8 meV per Sr atom), Mn's fitted energy, antiferromagnetic distorted double hcp Cm and O₂'s fitted energy.", "Another structure of this formula, one built by analogy with a form of Sr₂NdMn₂O₇, in space group I4/mmm, lies 4 meV per atom above the crystal, which counts as a tie, and has nearly the same volume.", "The relaxed crystal is itself among the listed phases, one built by analogy with a form of Sr₂NdMn₂O₇.", "The Mn ions lie on a symmetry axis and, by a rough count from the net moment, may have their d level partly filled, and no run started from a Jahn–Teller distortion that alternates from ion to ion. So r²SCAN+U could have missed a gap that needs such a distortion, or an order of the orbitals or charges.", "Occupations of the d shells' natural orbitals, out of 1 for each spin, with U = 1.7 eV on Mn: Mn1, majority 0.99 × 3, 0.69, 0.57 and minority 0.26, 0.22, 0.11 × 2, 0.10; Mn2, majority 1.00 × 3, 0.64, 0.63 and minority 0.24, 0.23, 0.11, 0.10 × 2.", "The electrons with a U may settle in several states, and this is the lowest that a search found in this cell.", "The crystal comes out as a metal with its U, which suits insulators: a U favours moments, and an order of charges or orbitals that would open a gap can be missed."]}, "run_times": {"relaxation_and_ground_state": ["r²SCAN+U single point, 17 runs (12 atoms, spin-polarised): from 22 s (49 k-points, light settings) to 1.9 min (243 k-points, light settings) on 4 vCPUs (Intel Xeon), summing to 17 min.", "r²SCAN+U single point, 18 runs (spin-polarised): from 35 s (24 atoms, 100 k-points, light settings) to 5.5 min (48 atoms, 144 k-points, light settings) on 16 vCPUs (Intel Xeon), summing to 22 min.", "r²SCAN+U search for the lowest filling of the orbitals, 2 runs (12 atoms, 25 k-points, spin-polarised, light settings): 20 to 43 s each on 4 vCPUs (Intel Xeon).", "r²SCAN+U relaxation, 5 runs (spin-polarised): from 1.8 min (12 atoms, 256 k-points, 6 steps) to 16 min (24 atoms, 128 k-points, 12 steps) on 16 vCPUs (Intel Xeon), summing to 38 min.", "r²SCAN+U single point with band energies, 2 runs (12 atoms, 784 k-points, spin-polarised): 61 s (bands at 7 k-points) and 87 s (bands at 157 k-points) on 16 vCPUs (Intel Xeon).", "r²SCAN+U single point with density of states (12 atoms, 144 k-points, 1,152-point k-mesh for the density of states, spin-polarised): 41 s on 16 vCPUs (Intel Xeon).", "r²SCAN+U+SOC single point with density of states (12 atoms, 144 k-points, 1,152-point k-mesh for the density of states): 2.9 min on 16 vCPUs (Intel Xeon).", "Together these used 19 vCPU-hours."]}}